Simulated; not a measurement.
{"formula": "Mn2FeTa6O18", "space_group": "C2/m", "property": "electric field gradients and quadrupole couplings", "method": {"name": "r²SCAN+U (U = 1.7 eV on Mn and 2.5 eV on Fe)", "program": "dft", "known_error": "In our tests on 74 crystals, none a known magnet or with a U, 83 quadrupole couplings lay typically 10% from the measured ones, but small ones can be far off, and in four salts with nearly degenerate d orbitals Fe's Mössbauer splittings were mostly 1.6 to 3 times too large."}, "notes": ["The gradients are for atoms at rest. Vzz is the tensor's principal value of largest size. A coupling is the size of eQVzz/h, for the isotope's tabulated quadrupole moment Q (Stone, IAEA, INDC(NDS)-0833, 2021). A site's number counts its element's sites in the structure's order.", "Spin–orbit coupling is left out, which can move the gradients at and beside Ta. In our tests it moved some heavy elements' by next to nothing, and Bi's in Bi₂Se₃ by over half.", "The gradients are those of the magnetic state, whose order, uneven filling of the orbitals or slight distortion can give a site a gradient or an asymmetry that the structure's symmetry forbids. Where it makes a site's atoms differ, the largest is given. An NQR line leaves out the hyperfine field of that order, which would split it.", "The remaining notes are on the crystal's structure and ground state.", "In our tests on oxides, the gap in r²SCAN with a U missed measured ones by 0.5 eV on average, and was about as often too wide as too narrow.", "r²SCAN+U can choose the wrong magnetic order, or give one to a crystal that really has none."], "caution": "The crystal's structure or ground state is in some doubt; see the notes after the results.", "structure": {"cell": {"a": 19.752, "b": 6.767, "c": 11.472, "beta": 124.06}, "sites": [["Mn", "2a", 0, 0, 0], ["Mn", "2c", 0, 0, 0.5], ["Mn", "4i", 0.333, 0, 0.6666], ["Fe", "4i", 0.3338, 0, 0.1669], ["Ta", "4i", 0.1112, 0, 0.3888], ["Ta", "4i", 0.1112, 0, 0.8898], ["Ta", "4i", 0.2237, 0, 0.2765], ["Ta", "4i", 0.2228, 0, 0.7785], ["Ta", "4i", 0.4437, 0, 0.0564], ["Ta", "4i", 0.4441, 0, 0.5564], ["O", "4g", 0, 0.3156, 0], ["O", "4i", 0.0082, 0, 0.1983], ["O", "4i", 0.1056, 0, 0.7113], ["O", "4i", 0.1295, 0, 0.0775], ["O", "4i", 0.2038, 0, 0.59], ["O", "4i", 0.2305, 0, 0.9611], ["O", "4i", 0.3252, 0, 0.4686], ["O", "4i", 0.3417, 0, 0.8651], ["O", "4i", 0.4373, 0, 0.3745], ["O", "4i", 0.4626, 0, 0.7437], ["O", "8j", 0.0605, 0.2072, 0.4394], ["O", "8j", 0.1064, 0.2925, 0.8935], ["O", "8j", 0.1671, 0.1846, 0.3333], ["O", "8j", 0.2266, 0.2926, 0.7734]], "relaxed_in": "r²SCAN+U (U = 1.7 eV on Mn and 2.5 eV on Fe)", "starting_structure": "a calculated one from the Materials Project"}, "values": {"sites": {"Mn1": {"Vzz_1e21_V_per_m2": 2.49, "asymmetry": 0.66, "Vzz_axis": "at 90° to its shortest bond (to O)", "isotope": "55Mn", "quadrupole_coupling_size_MHz": 19.9, "highest_NQR_line_MHz": 5.56}, "Mn2": {"Vzz_1e21_V_per_m2": 2.18, "asymmetry": 0.49, "Vzz_axis": "along b", "isotope": "55Mn", "quadrupole_coupling_size_MHz": 17.4, "highest_NQR_line_MHz": 5.01}, "Mn3": {"Vzz_1e21_V_per_m2": 2.49, "asymmetry": 0.62, "Vzz_axis": "at 90° to its shortest bond (to O)", "isotope": "55Mn", "quadrupole_coupling_size_MHz": 19.9, "highest_NQR_line_MHz": 5.6}, "Fe": {"Vzz_1e21_V_per_m2": 16.7, "asymmetry": 0.29}, "Ta1": {"Vzz_1e21_V_per_m2": 8.99, "asymmetry": 0.59, "isotope": "181Ta", "quadrupole_coupling_size_MHz": 689, "highest_NQR_line_MHz": 142}, "Ta2": {"Vzz_1e21_V_per_m2": 9.09, "asymmetry": 0.22, "isotope": "181Ta", "quadrupole_coupling_size_MHz": 697, "highest_NQR_line_MHz": 149}, "Ta3": {"Vzz_1e21_V_per_m2": 8.35, "asymmetry": 0.02, "isotope": "181Ta", "quadrupole_coupling_size_MHz": 640, "highest_NQR_line_MHz": 137}, "Ta4": {"Vzz_1e21_V_per_m2": 8.64, "asymmetry": 0.39, "isotope": "181Ta", "quadrupole_coupling_size_MHz": 662, "highest_NQR_line_MHz": 140}, "Ta5": {"Vzz_1e21_V_per_m2": 8.42, "asymmetry": 0.29, "isotope": "181Ta", "quadrupole_coupling_size_MHz": 645, "highest_NQR_line_MHz": 137}, "Ta6": {"Vzz_1e21_V_per_m2": 8.01, "asymmetry": 0.25, "isotope": "181Ta", "quadrupole_coupling_size_MHz": 614, "highest_NQR_line_MHz": 131}, "O1": {"Vzz_1e21_V_per_m2": 1.56, "asymmetry": 0.77, "isotope": "17O", "quadrupole_coupling_size_MHz": 0.968, "highest_NQR_line_MHz": 0.266}, "O2": {"Vzz_1e21_V_per_m2": -3.39, "asymmetry": 0.5, "isotope": "17O", "quadrupole_coupling_size_MHz": 2.1, "highest_NQR_line_MHz": 0.603}, "O3": {"Vzz_1e21_V_per_m2": 2.12, "asymmetry": 0.53, "isotope": "17O", "quadrupole_coupling_size_MHz": 1.31, "highest_NQR_line_MHz": 0.375}, "O4": {"Vzz_1e21_V_per_m2": -3.2, "asymmetry": 0.51, "isotope": "17O", "quadrupole_coupling_size_MHz": 1.98, "highest_NQR_line_MHz": 0.569}, "O5": {"Vzz_1e21_V_per_m2": -3.36, "asymmetry": 0.5, "isotope": "17O", "quadrupole_coupling_size_MHz": 2.08, "highest_NQR_line_MHz": 0.597}, "O6": {"Vzz_1e21_V_per_m2": 2.32, "asymmetry": 0.73, "isotope": "17O", "quadrupole_coupling_size_MHz": 1.43, "highest_NQR_line_MHz": 0.397}, "O7": {"Vzz_1e21_V_per_m2": -3.32, "asymmetry": 0.47, "isotope": "17O", "quadrupole_coupling_size_MHz": 2.05, "highest_NQR_line_MHz": 0.592}, "O8": {"Vzz_1e21_V_per_m2": -3.19, "asymmetry": 0.53, "isotope": "17O", "quadrupole_coupling_size_MHz": 1.97, "highest_NQR_line_MHz": 0.563}, "O9": {"Vzz_1e21_V_per_m2": 2.49, "asymmetry": 0.59, "isotope": "17O", "quadrupole_coupling_size_MHz": 1.54, "highest_NQR_line_MHz": 0.436}, "O10": {"Vzz_1e21_V_per_m2": -3.34, "asymmetry": 0.5, "isotope": "17O", "quadrupole_coupling_size_MHz": 2.07, "highest_NQR_line_MHz": 0.593}, "O11": {"Vzz_1e21_V_per_m2": -3.45, "asymmetry": 0.46, "isotope": "17O", "quadrupole_coupling_size_MHz": 2.14, "highest_NQR_line_MHz": 0.616}, "O12": {"Vzz_1e21_V_per_m2": -3.22, "asymmetry": 0.62, "isotope": "17O", "quadrupole_coupling_size_MHz": 1.99, "highest_NQR_line_MHz": 0.561}, "O13": {"Vzz_1e21_V_per_m2": 1.61, "asymmetry": 0.74, "isotope": "17O", "quadrupole_coupling_size_MHz": 0.999, "highest_NQR_line_MHz": 0.276}, "O14": {"Vzz_1e21_V_per_m2": -3.21, "asymmetry": 0.61, "isotope": "17O", "quadrupole_coupling_size_MHz": 1.99, "highest_NQR_line_MHz": 0.56}}}, "ground_state": {"method": "r²SCAN+U", "program": "dft", "energy_above_hull_meV_per_atom": 6, "magnetic_order": "antiferromagnetic"}, "notes_on_the_results": {"notes": ["By Löwdin's projections, Mn1's d orbitals hold 5.20 electrons, and dxy + dx²−y² − (dxz + dyz)/2 − dz² is +0.02, with z along the axis of Vzz; Mn2's d orbitals hold 5.20 electrons, and dxy + dx²−y² − (dxz + dyz)/2 − dz² is +0.02, with z along the axis of Vzz; Mn3's d orbitals hold 5.20 electrons, and dxy + dx²−y² − (dxz + dyz)/2 − dz² is +0.02, with z along the axis of Vzz. These counts move charge from anions to cations, so they compare only between sites with like neighbours, and to about 0.03 electron. A positive imbalance makes Vzz more positive, but uneven p orbitals, which aren't counted, often outweigh it.", "The remaining notes are on the crystal's structure and ground state.", "The electrons with a U may settle in several states, and this is the lowest that a search found in this cell."]}, "run_times": {"this_property": ["r²SCAN+U single point with electric field gradients (108 atoms, 40 k-points, spin-polarised): 3.9 min on 32 vCPUs (AMD EPYC).", "r²SCAN+U single point (108 atoms, 40 k-points, spin-polarised): 6.8 min on 32 vCPUs (AMD EPYC).", "Together these used 5.7 vCPU-hours."]}}